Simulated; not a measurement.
{"formula": "La2ZnZrO6", "space_group": "R-3", "property": "spin–orbit splittings at the band edges", "method": {"name": "r²SCAN with spin–orbit coupling", "program": "dft", "known_error": "In our tests on 11 semiconductors with no atom heavier than tellurium, r²SCAN's split-off energies were typically 5% under the measured ones (in Carrier and Wei, arXiv:cond-mat/0403409), while its gaps are usually too narrow, and its spin splittings have had only one test against measurement (Sakano et al., arXiv:1205.3005)."}, "notes": ["The bands, and so the gap, were made self-consistent with spin–orbit coupling, with no atom moved.", "The crystal has an inversion, which with time reversal keeps every level twofold, so no band's spins are split.", "Coordinates of k are in the reciprocal axes of the conventional cell.", "The remaining notes are on the crystal's structure and ground state.", "The gap in r²SCAN is typically 20 to 30% too narrow, by our tests."], "structure": {"cell": {"a": 5.782, "c": 13.79}, "sites": [["La", "6c", 0, 0, 0.2462], ["Zn", "3a", 0, 0, 0], ["Zr", "3b", 0, 0, 0.5], ["O", "18f", 0.0015, 0.4097, 0.2493]], "relaxed_in": "r²SCAN", "starting_structure": "a calculated one from the Alexandria database"}, "values": {"r²SCAN_gap_without_the_coupling_eV": 4.28, "r²SCAN_gap_with_the_coupling_eV": 4.28, "valence_top_at": "zone-boundary point k = (0.5, 0, 0.5)", "conduction_bottom_at": "zone-boundary point k = (0.5, 0, 0.5)", "valence_spin_splitting_meV": 0, "valence_spin_splitting_coefficient_α_eV_Å": 0, "conduction_spin_splitting_meV": 0, "conduction_spin_splitting_coefficient_α_eV_Å": 0}, "ground_state": {"method": "r²SCAN", "program": "dft", "energy_above_hull_meV_per_atom": 57, "magnetic_order": "none"}, "notes_on_the_results": {"notes": ["Without the coupling, neither edge is a threefold level that lies clear of the other bands, so no split-off energy is given."]}, "run_times": {"this_property": ["r²SCAN+SOC single point with band energies (10 atoms, 4×4×4 k-mesh, with a search for the band edges over many further k-points): 9 s on 16 vCPUs (AMD EPYC)."]}}